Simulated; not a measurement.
{"formula": "TiSe2", "space_group": "P-3m1", "property": "relaxed structure and ground state", "method": {"name": "SCAN", "program": "VASP 6.6.1", "in_general": "The crystal is relaxed with density functional theory in VASP, a plane-wave PAW code, using SCAN, a meta-GGA functional, with spin. DFT starts from a learned potential's guess (PET-MAD or PET-OMat) where that lies near the starting structure, and from the starting structure too where the guess goes far. A few collinear magnetic orders are tried wherever a moment survives, and the relaxation keeps the starting symmetry unless such an order lowers it. All this is at 0 K, for perfectly ordered crystals, without zero-point energy, spin–orbit coupling, a Hubbard U or long-range dispersion forces. VASP gives the energies, forces and stresses, and our own optimiser moves the atoms and the cell, with the stress corrected for the finite cutoff."}, "structure": {"cell": {"a": 3.553, "c": 6.243}, "sites": [["Ti", "1a", 0, 0, 0], ["Se", "2d", "1/3", "2/3", 0.2428]], "relaxed_in": "SCAN", "starting_structure": "a measured one from the Crystallography Open Database", "before_relaxation": {"space_group": "P-3m1", "cell": {"a": 3.548, "c": 5.998}, "sites": [["Ti", "1a", 0, 0, 0], ["Se", "2d", "1/3", "2/3", 0.25]]}}, "values": {"volume_Å3_per_atom": 22.76, "density_g_per_cm3": 5.01, "formation_energy_eV_per_atom": -1.255, "band_gap_eV": 0.0, "magnetic_order": "none"}, "measured": ["Measured at an unlisted temperature: a = 3.548 Å and c = 5.998 Å (Angewandte Chemie (German Edition) 60, 68, 1948; COD 1537860). The relaxed volume is 4.4% larger. In the measured cell, the relaxed fractional coordinates put every atom within 0.05 Å of its measured place."], "notes_on_the_results": {"notes": ["Relaxed TiSe₂: space group P-3m1, 3 atoms in the primitive cell, 22.76 Å³ per atom, 5.01 g/cm³", "Neighbours: Ti has 6 Se at 2.55 Å [TiSe₆ octahedron]. Se has 3 Ti at 2.55 Å. The shortest Ti–Ti distance is 3.55 Å.", "The strongest bonds, judged by their lengths, form layers, and the shortest contact between those is Se–Se at 3.81 Å.", "Formation energy: −1.255 eV per atom, from ω-Ti (space group P6/mmm, ferrimagnetic in SCAN, unlike the real metal; SCAN puts this form 27 meV per atom lower than hcp Ti) and trigonal Se (space group P3_121).", "Magnetism: no moments. No lower state came from starting with parallel spins.", "Band gap (SCAN): none, as the valence and conduction bands overlap, by at least 0.30 eV. The density of states at the Fermi level, averaged over about 0.1 eV, is 0.16 per eV per atom."]}, "run_times": {"this_calculation": ["VASP, SCAN single point, 3 runs (3 atoms, light settings): from 22 s (375 k-points) to 71 s (375 k-points, spin-polarised) on 4 vCPUs, summing to 2.1 min.", "The learned potential PET-OMat, finite-difference Hessian to precondition DFT's relaxation, 2 runs (3 atoms): 10 to 12 s each on 4 vCPUs.", "VASP, SCAN relaxation (3 atoms, 375 k-points, 4 steps): 1.8 min on 4 vCPUs (Intel Xeon).", "VASP, SCAN relaxation (3 atoms, 1,944 k-points, 4 steps): 2.4 min on 16 vCPUs (AMD EPYC).", "VASP, SCAN single point with band energies (3 atoms, 847 k-points, bands at 849 k-points): 8.6 min on 4 vCPUs (Intel Xeon).", "Together these used 89 vCPU-minutes."]}}